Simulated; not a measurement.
{"formula": "Sc2Pt2In3Al", "space_group": "Cm", "property": "Bader charges", "method": {"name": "r²SCAN, with Bader's analysis of the density", "program": "our DFT code", "known_error": "In our tests on over 100 crystals, our DFT code's and VASP's mean charges of an element differed by 0.01 e in the median, and by about 0.3 e at most, in perchlorates, where our DFT code's match a calculation with all the electrons."}, "notes": ["Sites are numbered by element in the order of the structure's list, and are given only where an element's atoms differ by 0.05 e or more.", "A Bader charge is not an oxidation state: in a salt it's usually smaller, and in an alloy it also counts how the atoms share the space.", "Our own script averages the atoms' charges, and gives any maximum of the density on a bond between two like atoms of a non-metal or metalloid to those atoms.", "Electrons between the atoms, as in an electride, count as an atom's unless the density has a maximum there.", "The values leave out spin–orbit coupling."], "values": {"mean_charges_e": {"Sc": 1.59, "Pt": -2.33, "In": -0.03, "Al": 1.58}, "charges_of_unlike_sites_e": {"Pt1": -2.53, "Pt2": -2.13, "In1": 0.03, "In2": -0.22, "In3": 0.09}, "mean_basin_volumes_Å3": {"Sc": 12.4, "Pt": 28.8, "In": 22.2, "Al": 9.0}}, "structure": {"cell": {"a": 10.09, "b": 4.265, "c": 7.341, "beta": 90.92}, "sites": [["Sc", "2a", 0, 0, 0], ["Sc", "2a", 0.1487, 0, 0.531], ["Pt", "2a", 0.274, 0, 0.9828], ["Pt", "2a", 0.8497, 0, 0.5167], ["In", "2a", 0.4287, 0, 0.2983], ["In", "2a", 0.4514, 0, 0.7089], ["In", "2a", 0.7028, 0, 0.2042], ["Al", "2a", 0.7232, 0, 0.8085]], "relaxed_in": "r²SCAN", "starting_structure": "a calculated one from the Open Quantum Materials Database"}, "ground_state": {"method": "r²SCAN", "program": "our DFT code", "energy_above_hull_meV_per_atom": 40, "magnetic_order": "none"}, "run_times": {"this_property": ["Our DFT code, r²SCAN single point with Bader charges (8 atoms, 576 k-points): 22 s on 16 vCPUs (AMD EPYC)."]}}